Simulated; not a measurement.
{"material": "amorphous Zn₄₇In₃₉Sn₁₄ oxide", "family": "amorphous oxide semiconductors", "design": {"base": "Zn", "second": "In", "second_percent": 39, "third": "Sn", "third_percent": 14, "fourth": null, "fourth_percent": 0}, "nominal_atomic_percent": {"In": 16.7, "O": 57.17, "Sn": 6.0, "Zn": 20.13}, "method": "One cell of this glass, which learned potentials quenched from the melt and DFT then relaxed. One cell's values scatter about the glass's. Springs kept the hot anions from pairing. So fast a quench leaves more disorder than a real glass has, and the composition may really crystallise or unmix. VASP then calculated the cells in r²SCAN+rVV10 at one k-point, without spin. A cell counts as relaxed if no force is over 0.15 eV/Å. A learned potential proposes how the ions follow a strain or a field, and directions in which it slides are pinned. That can leave one cell's modulus a fifth too high. The moduli are Voigt's averages, an upper bound. Neighbours are counted within 1.32 times the cation's usual distance to its three nearest anions, and their means are over the cations. The mean bond length averages each kind of bond's median. The formation energy is from the elements' crystals and molecules, whose runs had their own cutoff and k-meshes, with no correction. The electrons' responses are plain r²SCAN's. ε∞ is from our DFT code, by perturbation theory on a 3×3×3 mesh, with the cells as VASP had relaxed them. The ions' part of κ is VASP's, with Born charges from a finite field at one k-point. The spectrum is VASP's, of independent electrons on a 3×3×3 mesh, with the empty bands raised by HSE06's shift. Tauc's line is fitted where α is 30,000 to 200,000 per cm, and no gap is given where it ends well below the cells' lowest transitions. The index is at 633 nm, from our DFT code's ε∞, with that spectrum's dispersion.", "check_against_measurements": {"summary": "Against measurements on dense films and bulk glasses of oxides and oxynitrides, this method's mean error, and its root-mean-square error in a change, were: density 1% low and 5% (45 cases); Young's modulus 18% low and 21% (29 cases); index 1% high and 3% (34 cases); dielectric constant κ 3% low and 37% (76 cases); Tauc gap 13% low and 23% (31 cases, and 1 with no value). Over amorphous materials of all sorts, they were 1% high and 2% for 50 bond lengths, and 1% high and 13% for 53 coordination numbers. No formation energy or thermal conductivity was compared. Those cases had ε∞ from VASP's finite field at one k-point, so the index and κ with our DFT code's ε∞ haven't been compared with measurements.", "properties": {"density": {"bar": "met", "least_change_taken_as_resolved": "12%"}, "Young's modulus": {"bar": "missed, with an error in a change of 21% (23% among films), against a bar of 11% and 64% for predicting no change", "least_change_taken_as_resolved": "26%"}, "refractive index": {"bar": "missed, with an error in a change of 4.1% among films, against a bar of 3.5% and 19% for predicting no change", "least_change_taken_as_resolved": "7%"}, "dielectric constant κ": {"bar": "missed, with an error in a change of 37% (45% among films), against a bar of 15% and 90% for predicting no change", "least_change_taken_as_resolved": "57%"}, "mean bond length": {"bar": "missed, with an error in a change of 2.7% among films, against a bar of 2% and 22% for predicting no change", "least_change_taken_as_resolved": "4%"}, "mean coordination number": {"bar": "missed, with an error in a change of 13% (15% among films), against a bar of 10% and 69% for predicting no change", "least_change_taken_as_resolved": "17%"}}}, "atoms_in_the_cell": {"In": 18, "O": 59, "Sn": 6, "Zn": 20}, "density_g_per_cm3": 6.206, "youngs_modulus_gpa": 101.6, "mean_coordination": 4.864, "mean_bond_length_angstrom": 2.063, "formation_energy_ev_per_atom": -1.675, "static_dielectric_constant": 14.926, "refractive_index": 2.178, "bulk_modulus_gpa": 106.625, "shear_modulus_gpa": 37.877, "electronic_dielectric_constant": 4.382, "hse06_gap_between_levels_at_gamma_ev": 2.179, "failures": [], "structure_from_the_learned_potential": {"cubic_cell_side_angstrom": 11.069, "positions_angstrom": {"In": [[1.396, 10.04, 3.301], [2.576, 2.634, 0.327], [9.581, 9.505, 6.792], [6.032, 6.163, 4.106], [6.576, 0.895, 6.388], [8.751, 1.94, 0.551], [0.446, 7.561, 1.922], [8.791, 2.087, 8.327], [0.851, 2.766, 8.633], [3.731, 2.96, 6.401], [6.401, 9.226, 0.506], [7.177, 9.384, 4.165], [2.422, 5.597, 4.072], [3.367, 6.246, 7.792], [9.44, 6.38, 4.703], [5.286, 5.88, 0.037], [7.456, 3.781, 5.565], [2.18, 5.713, 0.22]], "O": [[2.396, 1.672, 7.445], [3.439, 9.815, 9.197], [9.412, 4.737, 6.136], [5.82, 10.997, 3.742], [6.707, 5.542, 9.525], [4.005, 1.79, 10.181], [5.024, 7.64, 7.699], [10.028, 6.047, 9.32], [1.174, 8.166, 4.077], [1.476, 4.012, 10.188], [3.884, 4.434, 0.765], [1.307, 1.098, 10.059], [2.018, 0.539, 4.438], [3.233, 9.637, 6.246], [6.297, 5.445, 6.258], [2.755, 6.663, 5.797], [8.754, 0.941, 2.43], [2.455, 6.66, 2.231], [7.719, 9.122, 2.136], [7.822, 4.96, 3.885], [5.115, 0.604, 7.994], [9.027, 10.166, 4.867], [7.629, 7.504, 4.969], [10.522, 7.445, 6.251], [5.379, 2.377, 5.423], [5.658, 0.071, 0.773], [2.222, 3.482, 4.955], [8.091, 8.102, 7.838], [10.554, 2.185, 7.094], [9.693, 6.999, 2.746], [4.105, 4.323, 7.878], [7.348, 1.935, 10.046], [0.056, 9.693, 1.804], [9.209, 11.011, 10.93], [3.597, 6.438, 9.89], [6.378, 9.947, 9.536], [3.379, 9.836, 2.749], [0.221, 5.662, 0.946], [0.534, 9.962, 6.391], [1.514, 7.391, 8.012], [10.887, 2.273, 4.228], [0.998, 4.492, 7.266], [8.343, 0.12, 7.662], [5.226, 8.079, 3.82], [1.052, 3.004, 1.809], [7.142, 2.953, 7.486], [4.39, 4.923, 3.761], [6.414, 2.822, 2.037], [10.013, 2.764, 9.855], [4.766, 7.968, 0.61], [0.266, 5.07, 4.13], [10.295, 9.483, 8.974], [6.594, 6.014, 1.688], [9.236, 3.881, 1.2], [7.93, 1.812, 4.996], [3.444, 1.955, 2.292], [8.053, 7.934, 10.91], [6.065, 9.872, 6.143], [1.474, 7.884, 11.029]], "Sn": [[8.216, 6.824, 9.322], [4.822, 9.611, 7.743], [1.452, 8.199, 6.091], [1.759, 2.224, 3.46], [11.068, 3.642, 5.718], [5.725, 0.845, 9.987]], "Zn": [[4.39, 9.728, 4.637], [4.511, 0.311, 2.289], [3.903, 7.975, 2.391], [10.966, 10.954, 10.16], [6.671, 7.341, 6.689], [4.711, 3.594, 2.413], [2.916, 0.593, 9.06], [6.015, 4.473, 8.013], [1.901, 0.184, 6.373], [10.43, 4.525, 10.655], [9.513, 0.896, 4.325], [7.58, 4.339, 2.059], [8.351, 10.068, 9.343], [10.922, 6.018, 7.567], [0.443, 8.125, 9.462], [3.282, 8.372, 10.407], [9.277, 10.248, 1.746], [8.154, 7.195, 1.71], [6.942, 1.466, 3.257], [10.743, 4.381, 2.362]]}}, "structure_relaxed_by_dft": {"cubic_cell_side_angstrom": 11.041, "positions_angstrom": {"In": [[1.374, 10.042, 3.298], [2.575, 2.629, 0.332], [9.551, 9.475, 6.764], [6.023, 6.151, 4.081], [6.559, 0.876, 6.34], [8.707, 1.935, 0.541], [0.454, 7.551, 1.921], [8.77, 2.067, 8.287], [0.839, 2.752, 8.626], [3.738, 2.932, 6.401], [6.376, 9.208, 0.486], [7.151, 9.356, 4.149], [2.428, 5.574, 4.06], [3.35, 6.216, 7.772], [9.425, 6.361, 4.687], [5.268, 5.87, 0.043], [7.435, 3.773, 5.553], [2.171, 5.694, 0.225]], "O": [[2.379, 1.676, 7.448], [3.422, 9.79, 9.176], [9.393, 4.726, 6.147], [5.806, 10.98, 3.752], [6.709, 5.508, 9.524], [3.989, 1.789, 10.149], [5.01, 7.612, 7.706], [10.026, 6.065, 9.307], [1.183, 8.16, 4.058], [1.467, 4.006, 10.166], [3.879, 4.415, 0.767], [1.292, 1.093, 10.082], [2.031, 0.545, 4.45], [3.213, 9.616, 6.241], [6.266, 5.433, 6.236], [2.757, 6.644, 5.778], [8.749, 0.943, 2.417], [2.455, 6.632, 2.224], [7.673, 9.104, 2.124], [7.821, 4.944, 3.873], [5.097, 0.616, 7.946], [9.004, 10.136, 4.837], [7.621, 7.485, 4.951], [10.499, 7.43, 6.224], [5.37, 2.374, 5.381], [5.655, 0.084, 0.757], [2.223, 3.478, 4.959], [8.076, 8.082, 7.814], [10.539, 2.158, 7.067], [9.672, 7.027, 2.748], [4.092, 4.298, 7.872], [7.323, 1.946, 10.004], [0.061, 9.691, 1.774], [9.153, 10.975, 10.899], [3.586, 6.412, 9.865], [6.337, 9.913, 9.486], [3.357, 9.825, 2.736], [0.209, 5.658, 0.954], [0.515, 9.943, 6.34], [1.513, 7.375, 7.992], [10.87, 2.273, 4.209], [1.007, 4.475, 7.259], [8.314, 0.109, 7.621], [5.204, 8.062, 3.819], [1.071, 3.017, 1.816], [7.116, 2.939, 7.462], [4.392, 4.905, 3.751], [6.42, 2.798, 1.997], [9.977, 2.763, 9.816], [4.75, 7.951, 0.606], [0.26, 5.07, 4.131], [10.273, 9.46, 8.949], [6.573, 6.006, 1.693], [9.218, 3.863, 1.192], [7.928, 1.813, 4.98], [3.451, 1.948, 2.293], [8.023, 7.915, 10.875], [6.055, 9.818, 6.13], [1.461, 7.87, 11.009]], "Sn": [[8.197, 6.8, 9.292], [4.808, 9.584, 7.729], [1.456, 8.184, 6.075], [1.777, 2.222, 3.462], [0.007, 3.63, 5.71], [5.705, 0.852, 9.939]], "Zn": [[4.357, 9.714, 4.626], [4.512, 0.31, 2.277], [3.886, 7.962, 2.387], [10.939, 10.89, 10.184], [6.641, 7.335, 6.663], [4.72, 3.573, 2.408], [2.884, 0.579, 9.057], [6.004, 4.456, 8.008], [1.862, 0.199, 6.384], [10.409, 4.515, 10.63], [9.511, 0.889, 4.309], [7.571, 4.334, 2.049], [8.324, 10.029, 9.307], [10.885, 5.996, 7.533], [0.408, 8.058, 9.443], [3.259, 8.348, 10.381], [9.241, 10.208, 1.74], [8.14, 7.183, 1.7], [6.946, 1.461, 3.244], [10.717, 4.363, 2.361]]}}, "run_times": ["r²SCAN response to a field in our DFT code, 4 runs (96 to 103 atoms): 29 to 31 s each on one H100."]}